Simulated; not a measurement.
{"series": "AlN with 9 X on cation sites and 3 anion vacancies, in a cell of 48 formula units, stress-free", "what_changes": "the element X", "about": "These values are gathered from the members' own records, and the series may have further members that aren't given here. A pair of members is compared in the methods that have both. The methods disagree on it if two put it in opposite orders, each by more than any stated margin, and it's otherwise too close to tell if one is within that margin. Signs are counted likewise. A percentage is null where the mean size is within the margin. Agreement between methods doesn't show that they're right.", "quantities": [{"quantity": "the rock salt phase's energy over the wurtzite phase's, in meV per formula unit", "methods_and_checks": ["DFT, from structures that the learned potential PET-MAD proposed. Each semilocal functional has its own relaxations, and any other method is a single point on those of r²SCAN+rVV10. Rock salt's cations are always quasi-random. The nearest checks against measurements follow, for r²SCAN+rVV10. The dopant's share past which rock salt is lower than wurtzite, against where it first appears in films: 33% off on 4 values (mark 25%). This missed our marks. It's 49% against 35 to 40% in AlScN, 37% against 58% in ZnMgO, and 19% against 30% in AlCrN."], "members": [{"member": "Mg", "r²SCAN+rVV10": 134.6, "r²SCAN": 173.0, "PBEsol": 73.5, "LDA": 55.5, "HSE06": 140.3}, {"member": "Ca", "r²SCAN+rVV10": 259.0, "r²SCAN": 288.7, "PBEsol": 192.9, "LDA": 181.0, "HSE06": 265.4}, {"member": "Zn", "r²SCAN+rVV10": 293.3, "r²SCAN": 336.2, "PBEsol": 225.9, "LDA": 214.3, "HSE06": 302.6}, {"member": "Be", "r²SCAN+rVV10": 300.8, "r²SCAN": 336.7, "PBEsol": 219.5, "LDA": 208.0, "HSE06": 299.2}], "agreement": {"margin": 2.0, "all methods": {"on_each_member's_sign": {"agree": 4, "disagree": 0}, "on_each_pair's_order": {"agree": 5, "disagree": 1}}, "r²SCAN against r²SCAN+rVV10": {"on_each_member's_sign": {"agree": 4, "disagree": 0}, "on_each_pair's_order": {"agree": 5, "disagree": 0, "too_close_to_tell": 1}, "mean_difference": 36.7, "mean_absolute_difference_as_percent_of_the_mean_size": 14.9, "mean_absolute_difference_in_changes_between_members_as_percent_of_their_mean_size": 7.9}, "PBEsol against r²SCAN+rVV10": {"on_each_member's_sign": {"agree": 4, "disagree": 0}, "on_each_pair's_order": {"agree": 5, "disagree": 1}, "mean_difference": -69.0, "mean_absolute_difference_as_percent_of_the_mean_size": 27.9, "mean_absolute_difference_in_changes_between_members_as_percent_of_their_mean_size": 11.6}, "LDA against r²SCAN+rVV10": {"on_each_member's_sign": {"agree": 4, "disagree": 0}, "on_each_pair's_order": {"agree": 5, "disagree": 1}, "mean_difference": -82.2, "mean_absolute_difference_as_percent_of_the_mean_size": 33.3, "mean_absolute_difference_in_changes_between_members_as_percent_of_their_mean_size": 8.4}, "HSE06 against r²SCAN+rVV10": {"on_each_member's_sign": {"agree": 4, "disagree": 0}, "on_each_pair's_order": {"agree": 5, "disagree": 1}, "mean_difference": 4.95, "mean_absolute_difference_as_percent_of_the_mean_size": 2.3, "mean_absolute_difference_in_changes_between_members_as_percent_of_their_mean_size": 6.3}}}, {"quantity": "the wurtzite phase's gap, in eV", "methods_and_checks": ["DFT, from structures that the learned potential PET-MAD proposed. Each semilocal functional has its own relaxations, and any other method is a single point on those of r²SCAN+rVV10. The gap counts a defect's level. The nearest checks against measurements follow. The HSE06 gap, against AlScN, AlBN, AlYN and ZnMgO films: 12% off on 13 values (mark 10%); the changes are 39% off; 7 of 8 go the right way. This missed our marks."], "members": [{"member": "Mg", "r²SCAN+rVV10": 1.32, "r²SCAN": 1.4, "PBEsol": 0.97, "LDA": 1.02, "HSE06": 1.99}, {"member": "Ca", "r²SCAN+rVV10": 1.0, "r²SCAN": 1.06, "PBEsol": 0.78, "LDA": 0.77, "HSE06": 1.72}, {"member": "Zn", "r²SCAN+rVV10": 1.27, "r²SCAN": 1.35, "PBEsol": 1.06, "LDA": 1.08, "HSE06": 2.05}, {"member": "Be", "r²SCAN+rVV10": 2.47, "r²SCAN": 2.59, "PBEsol": 2.11, "LDA": 2.13, "HSE06": 3.33}], "agreement": {"margin": 0.03, "all methods": {"on_each_member's_sign": {"agree": 4, "disagree": 0}, "on_each_pair's_order": {"agree": 5, "disagree": 1}}, "r²SCAN against r²SCAN+rVV10": {"on_each_member's_sign": {"agree": 4, "disagree": 0}, "on_each_pair's_order": {"agree": 6, "disagree": 0}, "mean_difference": 0.085, "mean_absolute_difference_as_percent_of_the_mean_size": 5.6, "mean_absolute_difference_in_changes_between_members_as_percent_of_their_mean_size": 4.0}, "PBEsol against r²SCAN+rVV10": {"on_each_member's_sign": {"agree": 4, "disagree": 0}, "on_each_pair's_order": {"agree": 5, "disagree": 1}, "mean_difference": -0.285, "mean_absolute_difference_as_percent_of_the_mean_size": 18.8, "mean_absolute_difference_in_changes_between_members_as_percent_of_their_mean_size": 13.0}, "LDA against r²SCAN+rVV10": {"on_each_member's_sign": {"agree": 4, "disagree": 0}, "on_each_pair's_order": {"agree": 5, "disagree": 1}, "mean_difference": -0.265, "mean_absolute_difference_as_percent_of_the_mean_size": 17.5, "mean_absolute_difference_in_changes_between_members_as_percent_of_their_mean_size": 11.7}, "HSE06 against r²SCAN+rVV10": {"on_each_member's_sign": {"agree": 4, "disagree": 0}, "on_each_pair's_order": {"agree": 5, "disagree": 1}, "mean_difference": 0.757, "mean_absolute_difference_as_percent_of_the_mean_size": 50.0, "mean_absolute_difference_in_changes_between_members_as_percent_of_their_mean_size": 14.1}}}, {"quantity": "the barrier to uniform reversal by the layered hexagonal structure, in meV per formula unit", "methods_and_checks": ["DFT, from structures that the learned potential PET-MAD proposed. Each semilocal functional has its own relaxations, and any other method is a single point on those of r²SCAN+rVV10. A barrier is its top over the starting state, so it leaves out the larger climb from any lower structure on the way. Barriers have no measured values. The nearest checks against measurements follow, for r²SCAN+rVV10. The steepest slope of a uniform reversal's energy against its polarisation, in stress-free cells, against alloy films' coercive fields: 4.0 times as large on 9 values (mark 50%). This missed our marks. In clamped AlScN it's 6 times. Films switch by nuclei and moving walls. That slope's relative changes, against those of coercive fields: the changes are 39% off; 12 of 14 go the right way. This met our marks."], "members": [{"member": "Mg", "r²SCAN+rVV10": 97.7, "r²SCAN": 106.1, "PBEsol": 81.9, "LDA": 78.4, "HSE06": 101.1}, {"member": "Ca", "note": "No value, as the reversed state had 2 of its 24 columns turn back."}, {"member": "Zn", "r²SCAN+rVV10": 174.7, "r²SCAN": 185.7, "PBEsol": 153.6, "LDA": 152.3, "HSE06": 181.0}, {"member": "Be", "note": "No value, as the reversed state had 1 of its 24 columns turn back."}], "agreement": {"margin": 2.0, "all methods": {"on_each_member's_sign": {"agree": 2, "disagree": 0}, "on_each_pair's_order": {"agree": 1, "disagree": 0}}, "r²SCAN against r²SCAN+rVV10": {"on_each_member's_sign": {"agree": 2, "disagree": 0}, "on_each_pair's_order": {"agree": 1, "disagree": 0}, "mean_difference": 9.7, "mean_absolute_difference_as_percent_of_the_mean_size": 7.1, "mean_absolute_difference_in_changes_between_members_as_percent_of_their_mean_size": 3.4}, "PBEsol against r²SCAN+rVV10": {"on_each_member's_sign": {"agree": 2, "disagree": 0}, "on_each_pair's_order": {"agree": 1, "disagree": 0}, "mean_difference": -18.4, "mean_absolute_difference_as_percent_of_the_mean_size": 13.5, "mean_absolute_difference_in_changes_between_members_as_percent_of_their_mean_size": 6.9}, "LDA against r²SCAN+rVV10": {"on_each_member's_sign": {"agree": 2, "disagree": 0}, "on_each_pair's_order": {"agree": 1, "disagree": 0}, "mean_difference": -20.8, "mean_absolute_difference_as_percent_of_the_mean_size": 15.3, "mean_absolute_difference_in_changes_between_members_as_percent_of_their_mean_size": 4.0}, "HSE06 against r²SCAN+rVV10": {"on_each_member's_sign": {"agree": 2, "disagree": 0}, "on_each_pair's_order": {"agree": 1, "disagree": 0}, "mean_difference": 4.85, "mean_absolute_difference_as_percent_of_the_mean_size": 3.6, "mean_absolute_difference_in_changes_between_members_as_percent_of_their_mean_size": 3.8}}}, {"quantity": "the barrier on the lowest free path found, in meV per formula unit", "methods_and_checks": ["DFT, from structures that the learned potential PET-MAD proposed. Each semilocal functional has its own relaxations, and any other method is a single point on those of r²SCAN+rVV10. A barrier is its top over the starting state, so it leaves out the larger climb from any lower structure on the way. On a free path the rows of atoms needn't reverse in step, so its barrier depends on the cell's size. The main method is r²SCAN+rVV10. The other methods have only the saddle that is highest in the main one. Barriers have no measured values. The nearest checks against measurements follow, for r²SCAN+rVV10. The steepest slope of a uniform reversal's energy against its polarisation, in stress-free cells, against alloy films' coercive fields: 4.0 times as large on 9 values (mark 50%). This missed our marks. In clamped AlScN it's 6 times. Films switch by nuclei and moving walls. That slope's relative changes, against those of coercive fields: the changes are 39% off; 12 of 14 go the right way. This met our marks."], "members": [{"member": "Mg", "r²SCAN+rVV10": 70.1, "r²SCAN": 67.5, "PBEsol": 68.4, "LDA": 70.9, "HSE06": 67.8}, {"member": "Ca", "note": "No value, for a reason that its own record gives."}, {"member": "Zn", "r²SCAN+rVV10": 76.4, "r²SCAN": 72.3, "PBEsol": 74.8, "LDA": 77.9, "HSE06": 71.1}, {"member": "Be", "note": "No value, for a reason that its own record gives."}], "agreement": {"margin": 2.0, "all methods": {"on_each_member's_sign": {"agree": 2, "disagree": 0}, "on_each_pair's_order": {"agree": 1, "disagree": 0}}, "r²SCAN against r²SCAN+rVV10": {"on_each_member's_sign": {"agree": 2, "disagree": 0}, "on_each_pair's_order": {"agree": 1, "disagree": 0}, "mean_difference": -3.35, "mean_absolute_difference_as_percent_of_the_mean_size": 4.6, "mean_absolute_difference_in_changes_between_members_as_percent_of_their_mean_size": 23.8}, "PBEsol against r²SCAN+rVV10": {"on_each_member's_sign": {"agree": 2, "disagree": 0}, "on_each_pair's_order": {"agree": 1, "disagree": 0}, "mean_difference": -1.65, "mean_absolute_difference_as_percent_of_the_mean_size": 2.3, "mean_absolute_difference_in_changes_between_members_as_percent_of_their_mean_size": 1.6}, "LDA against r²SCAN+rVV10": {"on_each_member's_sign": {"agree": 2, "disagree": 0}, "on_each_pair's_order": {"agree": 1, "disagree": 0}, "mean_difference": 1.15, "mean_absolute_difference_as_percent_of_the_mean_size": 1.6, "mean_absolute_difference_in_changes_between_members_as_percent_of_their_mean_size": 11.1}, "HSE06 against r²SCAN+rVV10": {"on_each_member's_sign": {"agree": 2, "disagree": 0}, "on_each_pair's_order": {"agree": 1, "disagree": 0}, "mean_difference": -3.8, "mean_absolute_difference_as_percent_of_the_mean_size": 5.2, "mean_absolute_difference_in_changes_between_members_as_percent_of_their_mean_size": 47.6}}}, {"quantity": "the polarisation that reverses by the layered hexagonal structure, in μC/cm²", "methods_and_checks": ["DFT, from structures that the learned potential PET-MAD proposed. Each semilocal functional has its own relaxations, and any other method is a single point on those of r²SCAN+rVV10. The nearest checks against measurements follow, for r²SCAN+rVV10. The polarisation, against the remanent one of AlScN, AlBN, AlYN, AlGdN, GaScN and ZnMgO films: 7% off on 15 values (mark 10%); the changes are 37% off; 6 of 6 go the right way. This met our marks."], "members": [{"member": "Mg", "r²SCAN+rVV10": 111.3, "r²SCAN": 111.4, "PBEsol": 110.3, "LDA": 112.0}, {"member": "Ca", "note": "No value, as the reversed state had 2 of its 24 columns turn back."}, {"member": "Zn", "r²SCAN+rVV10": 116.7, "r²SCAN": 116.5, "PBEsol": 116.1, "LDA": 118.2}, {"member": "Be", "note": "No value, as the reversed state had 1 of its 24 columns turn back."}], "agreement": {"margin": 0.3, "all methods": {"on_each_member's_sign": {"agree": 2, "disagree": 0}, "on_each_pair's_order": {"agree": 1, "disagree": 0}}, "r²SCAN against r²SCAN+rVV10": {"on_each_member's_sign": {"agree": 2, "disagree": 0}, "on_each_pair's_order": {"agree": 1, "disagree": 0}, "mean_difference": -0.05, "mean_absolute_difference_as_percent_of_the_mean_size": 0.1, "mean_absolute_difference_in_changes_between_members_as_percent_of_their_mean_size": 5.6}, "PBEsol against r²SCAN+rVV10": {"on_each_member's_sign": {"agree": 2, "disagree": 0}, "on_each_pair's_order": {"agree": 1, "disagree": 0}, "mean_difference": -0.8, "mean_absolute_difference_as_percent_of_the_mean_size": 0.7, "mean_absolute_difference_in_changes_between_members_as_percent_of_their_mean_size": 7.4}, "LDA against r²SCAN+rVV10": {"on_each_member's_sign": {"agree": 2, "disagree": 0}, "on_each_pair's_order": {"agree": 1, "disagree": 0}, "mean_difference": 1.1, "mean_absolute_difference_as_percent_of_the_mean_size": 1.0, "mean_absolute_difference_in_changes_between_members_as_percent_of_their_mean_size": 14.8}}}]}